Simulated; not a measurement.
{"formula": "C9H8BrIOSe", "space_group": "P2_1", "property": "electric field gradients and quadrupole couplings", "method": {"name": "r²SCAN+rVV10", "program": "dft", "known_error": "In our tests on 74 crystals, 83 quadrupole couplings of various elements lay typically 10% from the measured ones, and within 25% four times in five, though small ones can be far off."}, "notes": ["The gradients are for atoms at rest. Vzz is the tensor's principal value of largest size. A coupling is the size of eQVzz/h, for the isotope's tabulated quadrupole moment Q (Stone, IAEA, INDC(NDS)-0833, 2021). A site's number counts its element's sites in the structure's order.", "Spin–orbit coupling is left out, which can move the gradients at and beside I. In our tests it moved some heavy elements' by next to nothing, and Bi's in Bi₂Se₃ by over half.", "Our tests had no ²H. Where water or a CH₃, NH₃ or NH₄ group turns, a measured coupling is an average, and can be far smaller.", "The remaining notes are on the crystal's structure and ground state.", "In a crystal of molecules, the gap in r²SCAN+rVV10 was typically 35 to 45% narrower than by G₀W₀ in our tests."], "caution": "Some of these results are doubtful; see the notes after them.", "values": {"sites": {"C1": {"Vzz_1e21_V_per_m2": -2.58, "asymmetry": 0.2}, "C2": {"Vzz_1e21_V_per_m2": 2.55, "asymmetry": 0.2}, "C3": {"Vzz_1e21_V_per_m2": 2.66, "asymmetry": 0.05}, "C4": {"Vzz_1e21_V_per_m2": 2.84, "asymmetry": 0.14}, "C5": {"Vzz_1e21_V_per_m2": -3.48, "asymmetry": 0.76}, "C6": {"Vzz_1e21_V_per_m2": 2.55, "asymmetry": 0.19}, "C7": {"Vzz_1e21_V_per_m2": -2.22, "asymmetry": 0.24}, "C8": {"Vzz_1e21_V_per_m2": 2.68, "asymmetry": 0.92}, "C9": {"Vzz_1e21_V_per_m2": 3.64, "asymmetry": 0.37}, "H1": {"Vzz_1e21_V_per_m2": 2.88, "asymmetry": 0.06, "isotope": "2H", "quadrupole_coupling_size_MHz": 0.199, "highest_NQR_line_MHz": 0.153}, "H2": {"Vzz_1e21_V_per_m2": 2.81, "asymmetry": 0.07, "isotope": "2H", "quadrupole_coupling_size_MHz": 0.195, "highest_NQR_line_MHz": 0.149}, "H3": {"Vzz_1e21_V_per_m2": 2.87, "asymmetry": 0.06, "isotope": "2H", "quadrupole_coupling_size_MHz": 0.198, "highest_NQR_line_MHz": 0.152}, "H4": {"Vzz_1e21_V_per_m2": 2.85, "asymmetry": 0.05, "isotope": "2H", "quadrupole_coupling_size_MHz": 0.197, "highest_NQR_line_MHz": 0.15}, "H5": {"Vzz_1e21_V_per_m2": 2.86, "asymmetry": 0.07, "isotope": "2H", "quadrupole_coupling_size_MHz": 0.198, "highest_NQR_line_MHz": 0.152}, "H6": {"Vzz_1e21_V_per_m2": 2.55, "asymmetry": 0.08, "isotope": "2H", "quadrupole_coupling_size_MHz": 0.176, "highest_NQR_line_MHz": 0.136}, "H7": {"Vzz_1e21_V_per_m2": 2.62, "asymmetry": 0.09, "isotope": "2H", "quadrupole_coupling_size_MHz": 0.181, "highest_NQR_line_MHz": 0.14}, "H8": {"Vzz_1e21_V_per_m2": 2.77, "asymmetry": 0.2, "isotope": "2H", "quadrupole_coupling_size_MHz": 0.191, "highest_NQR_line_MHz": 0.153}, "O": {"Vzz_1e21_V_per_m2": 15.3, "asymmetry": 0.91, "isotope": "17O", "quadrupole_coupling_size_MHz": 9.49, "highest_NQR_line_MHz": 2.55}, "Se": {"Vzz_1e21_V_per_m2": -52.6, "asymmetry": 0.61}, "I": {"Vzz_1e21_V_per_m2": 104, "asymmetry": 0.03, "isotope": "127I", "quadrupole_coupling_size_MHz": 1726, "highest_NQR_line_MHz": 518}, "Br": {"Vzz_1e21_V_per_m2": 72.7, "asymmetry": 0.08, "Vzz_axis": "towards a neighbouring C", "isotope": "79Br", "quadrupole_coupling_size_MHz": 543, "highest_NQR_line_MHz": 272}}}, "structure": {"cell": {"a": 11.616, "b": 4.149, "c": 11.968, "beta": 108.87}, "sites": [["C", "2a", 0.0075, 0, 0.1994], ["C", "2a", 0.0224, 0.2658, 0.628], ["C", "2a", 0.0533, 0.8371, 0.3063], ["C", "2a", 0.1151, 0.5842, 0.8436], ["C", "2a", 0.1437, 0.357, 0.671], ["C", "2a", 0.1917, 0.5126, 0.7786], ["C", "2a", 0.2492, 0.2237, 0.236], ["C", "2a", 0.3622, 0.2435, 0.2325], ["C", "2a", 0.47, 0.3708, 0.3288], ["H", "2a", 0.0134, 0.6415, 0.4556], ["H", "2a", 0.1513, 0.7107, 0.9269], ["H", "2a", 0.1482, 0.7673, 0.3401], ["H", "2a", 0.2321, 0.2919, 0.3168], ["H", "2a", 0.2867, 0.5818, 0.8111], ["H", "2a", 0.4508, 0.7158, 0.6617], ["H", "2a", 0.4933, 0.6099, 0.3034], ["H", "2a", 0.5141, 0.0859, 0.5195], ["O", "2a", 0.4452, 0.3901, 0.4376], ["Se", "2a", 0.111, 0.1063, 0.1086], ["I", "2a", 0.4069, 0.1064, 0.0822], ["Br", "2a", 0.2452, 0.2738, 0.5771]], "relaxed_in": "r²SCAN+rVV10", "starting_structure": "a measured one from the Crystallography Open Database"}, "ground_state": {"method": "r²SCAN+rVV10", "program": "dft", "energy_above_hull_meV_per_atom": 262, "magnetic_order": "none"}, "notes_on_the_results": {"notes": ["Among the atoms of Br, Vzz lies along 2 different directions.", "By Löwdin's projections, Br's p orbital along the axis of Vzz holds 1.21 electrons, and the two across it 1.94 each on average. These counts move charge from anions to cations, so they compare only between sites with like neighbours, and to about 0.03 electron. In our tests such counts followed large changes of a gradient, but not always those of about 10%.", "Where the asymmetry is near 1, Vzz's sign and axis say little.", "The remaining notes are on the crystal's structure and ground state.", "Its volume ends 7% smaller than in the measured structure from which it began. The calculation leaves out thermal and zero-point expansion."]}, "run_times": {"this_property": ["r²SCAN+rVV10 single point with electric field gradients (42 atoms, 84 k-points): 35 s on 16 vCPUs (Intel Xeon).", "r²SCAN+rVV10 single point (42 atoms, 84 k-points): 55 s on 16 vCPUs (Intel Xeon).", "Together these used 24 vCPU-minutes."]}}